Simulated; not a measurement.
{"series": "Guests making the same hops into vacancies of amorphous W₂C, in which only the guest changes", "guest": "Be", "host": "amorphous W₂C", "what": "One Be atom on a site of W, hopping into a vacancy of that site's element beside it. A real glass needn't diffuse by vacancies, which can close up, above all when it's warm.", "method": "Plane-wave PAW DFT in our DFT code, in neutral cells at the host's own lattice, with a Gaussian smearing of 0.1 eV and no vibrational terms. r²SCAN relaxed the atoms to about 0.025 eV/Å, and ran climbing-image elastic bands to 0.06, at the one k-point (¼, ¼, ¼) and without the program's default test that a top has only one unstable direction. Its energies are single points with a search for lower electronic states, on a shifted 2×2×2 mesh, with a smooth cutoff centred on 510 eV, and are extrapolated to no smearing. PBEsol and RPBE have the same structures, scaled to the host's volume in that functional, with no relaxation or search of their own, so a very low barrier can come out negative. They start from r²SCAN's state, or for a foreign guest from V to Ni afresh, with a moment on it.", "search": "The learned potential PET-MAD-S 1.6 tried 24 random vacancies, each with up to three of its nearest like atoms. 24 stayed open at both ends of a hop with a barrier, and each took its easiest such hop. r²SCAN ran 12 of them for the host's own atom, and these are among those that it confirmed. So they aren't a fair sample of all its sites, and probably favour that atom over a guest. A guest starts from that atom's band. The potential also relaxed three bowed paths for it, and r²SCAN ran the lowest that went another way, if that was about as low. Other neighbours' hops, and the vacancy's way back round the guest, weren't tried.", "definitions": "The substitution energy is that of exchanging a host atom for the guest, with both elements as reservoirs. It and the binding count from any lower state to which the host relaxed once its atom was put back (host_settled_by_eV). A vacancy's formation energy is against its own element too. The binding is positive where the guest makes the vacancy cheaper to form. The barrier is the path's top over its start. The activation over the host's own atom is the guest's barrier, less that atom's on the same hop and less the binding. An element's reference is its crystal, relaxed in each functional: hexagonal close-packed Be; body-centred cubic W. A rate is (kT/h) exp(−barrier/kT), with that prefactor assumed, for a guest that is already at the start. It ignores the hop back, and so is no rate of diffusion. Neighbours lie within 0.45 Å of the sum of the two covalent radii. Charges and volumes are Bader's, and are null where the program warned of unstable basins at or beside the guest, and for Be, whose charges proved erratic. Moments are Hirshfeld's, and in a host that is otherwise no magnet a small one on the cell alone may be an artefact. atoms_near lists those within 3.6 Å of the guest, by their x, y and z from it in Å. band is at the one k-point, and gives each image's distance of the guest from its start in Å, and its energy in eV. Of the other bands, an unfinished one was usually stopped as too high, so its top is no saddle, and one to no well ends under 0.05 eV below its top. band's_warnings are the program's own codes. estimated_change_at_a_relaxed_volume_eV comes from the pressures and the bulk modulus, and isn't included in any value.", "lab_check": "This sort of host hasn't been checked. In metallic glasses, changes between guests in the main method's mean activation over the host's own atom missed those in measured activation energies of diffusion by 105% of their size.", "known_errors": "Sites differ, and one guest's barriers in one host scatter by a median 60% of their mean. A missed path leaves a barrier too high. Twice as many bowed paths from another seed moved 48 barriers by a mean of 0.000 eV (0.0% of their mean size). Going from the one k-point to the mesh moved 1309 barriers of voids and vacancies by a mean of 0.05 eV (5% of their mean size), and a 3×3×3 mesh then moved 16 voids' barriers by a mean of 0.02 eV (1% of their mean size). VASP's r²SCAN, on the same structures, differed from 23 barriers by a mean of 0.005 eV (0.5% of their mean size). The test of a top's order left 13 voids' barriers unchanged, 12 of them in metallic glasses. Three more, in trial cells of nitrides, gave no comparison, as the repeat found a lower start. No larger cell was tried.", "the_host": {"cells": "3 periodic cells with no surface, chosen from four or five for a low energy and no strong Bragg peak, though so small a cell can be partly ordered or demixed. Learned potentials quenched them from the melt (NEP89, under 1 GPa, at about 200 and 800 K/ps). The learned PET-MAD-S 1.6 annealed each briefly and kept whichever of 510 or more local disturbances, swaps of unlike atoms among them, lowered it, and r²SCAN relaxed it to about zero stress. Such a glass can still settle further, and a deposited film can be more porous, less pure or crystalline.", "atoms_in_a_cell": {"C": 36, "W": 72}, "in_r²SCAN_without_spin": {"density_g_cm3": 16.52, "one_cell's_rough_bulk_modulus_GPa": 310, "states_at_the_Fermi_level_per_eV_and_atom": 0.44, "mean_Bader_charges_e": {"C": -1.6, "W": 0.8}}}, "over_the_hops": {"on_W_sites": {"substitution_energy_eV": {"count": 4, "mean": {"r²SCAN": 0.05, "PBEsol": 0.24, "RPBE": 0.06}, "r²SCAN's_range": [-0.76, 0.61], "r²SCAN's_standard_error": 0.32, "methods'_agreement_beyond_0.05_eV": {"on_each_member's_sign": {"agree": 3, "disagree": 0, "too_close_to_tell": 1}, "on_each_pair's_order": {"agree": 6, "disagree": 0}}}, "binding_to_the_vacancy_eV": {"count": 4, "mean": {"r²SCAN": -0.21, "PBEsol": -0.28, "RPBE": -0.24}, "r²SCAN's_range": [-1.41, 0.37], "r²SCAN's_standard_error": 0.4, "methods'_agreement_beyond_0.05_eV": {"on_each_member's_sign": {"agree": 3, "disagree": 0, "too_close_to_tell": 1}, "on_each_pair's_order": {"agree": 6, "disagree": 0}}}, "barrier_eV": {"count": 4, "mean": {"r²SCAN": 0.37, "PBEsol": 0.3, "RPBE": 0.34}, "r²SCAN's_range": [0.07, 0.52], "r²SCAN's_standard_error": 0.1, "methods'_agreement_beyond_0.05_eV": {"on_each_member's_sign": {"agree": 4, "disagree": 0}, "on_each_pair's_order": {"agree": 3, "disagree": 1, "too_close_to_tell": 2}}}, "activation_over_the_host's_own_atom_eV": {"count": 4, "mean": {"r²SCAN": -0.26, "PBEsol": -0.2, "RPBE": -0.23}, "r²SCAN's_range": [-1.01, 0.91], "r²SCAN's_standard_error": 0.46, "methods'_agreement_beyond_0.05_eV": {"on_each_member's_sign": {"agree": 3, "disagree": 0, "too_close_to_tell": 1}, "on_each_pair's_order": {"agree": 5, "disagree": 0, "too_close_to_tell": 1}}}}}, "hops": [{"hop": 1, "cell": 2, "between_sites_of": "W", "doubts": ["At the start, the guest lies over 1 Å from its place in the hop of the host's own atom."], "barrier_eV": {"r²SCAN": 0.46, "PBEsol": 0.37, "RPBE": 0.39}, "end_over_start_eV": {"r²SCAN": 0.39, "PBEsol": 0.31, "RPBE": 0.33}, "substitution_energy_eV": {"r²SCAN": 0.61, "PBEsol": 0.88, "RPBE": 0.67}, "binding_to_the_vacancy_eV": {"r²SCAN": 0.15, "PBEsol": 0.12, "RPBE": 0.13}, "activation_over_the_host's_own_atom_eV": {"r²SCAN": -1.01, "PBEsol": -0.99, "RPBE": -0.99}, "barrier_of_the_host's_own_atom_eV": {"r²SCAN": 1.32, "PBEsol": 1.24, "RPBE": 1.26}, "vacancy's_formation_energy_with_no_guest_eV": {"r²SCAN": 1.78, "PBEsol": 2.27, "RPBE": 1.76}, "log10_of_the_hop's_rate_per_s": {"100 °C": {"r²SCAN": 6.7, "PBEsol": 7.9, "RPBE": 7.6, "spread": 1.2}, "400 °C": {"r²SCAN": 9.7, "PBEsol": 10.4, "RPBE": 10.2, "spread": 0.7}}, "in_r²SCAN": {"with_no_vacancy": {"distance_from_the_site_Å": 0.7, "neighbours": {"C": {"count": 3, "shortest_Å": 1.8, "mean_Å": 1.89}, "W": {"count": 5, "shortest_Å": 2.55, "mean_Å": 2.63}}, "charge_e": null, "moment_μB": 0.0}, "at_the_start": {"neighbours": {"C": {"count": 2, "shortest_Å": 1.74, "mean_Å": 1.75}, "W": {"count": 4, "shortest_Å": 2.53, "mean_Å": 2.75}}, "charge_e": null, "moment_μB": 0.0, "atoms_near": "C -0.15 1.66 -0.50; C -0.05 -1.72 0.32; W -2.05 0.97 -1.13; W -2.11 -1.40 0.15; W 1.79 2.33 -0.31; W 0.27 1.42 -2.61; C 0.85 -0.52 -2.94; W -0.41 -2.14 2.33; W 1.78 -2.69 0.46; W -1.37 -1.17 -2.72; C 2.91 -1.42 -0.88; C 0.69 1.31 3.15; W 2.73 0.43 -2.22"}, "at_the_top": {"neighbours": {"C": {"count": 2, "shortest_Å": 1.82, "mean_Å": 1.86}, "W": {"count": 5, "shortest_Å": 2.64, "mean_Å": 2.88}}, "charge_e": null, "moment_μB": 0.0, "atoms_near": "C 0.01 0.51 -1.75; C 0.76 0.20 1.73; C -1.27 1.78 0.74; W 0.76 2.40 0.78; W 1.95 1.26 -1.60; W -1.04 2.42 -1.24; W 2.81 0.54 0.88; W -1.88 -0.16 -2.36; C 0.05 -2.98 -1.01; W 1.71 -1.79 2.01; W -0.88 1.42 2.81; W -0.26 -3.19 1.01; W -0.69 -1.23 3.08; W -1.94 -2.54 -1.15; W -3.19 0.98 0.62"}, "moving_most_across_the_top": "the guest", "at_the_end": {"neighbours": {"C": {"count": 3, "shortest_Å": 1.9, "mean_Å": 1.95}, "W": {"count": 4, "shortest_Å": 2.66, "mean_Å": 2.8}}, "charge_e": null, "moment_μB": 0.0}, "jump_Å": 1.92, "neighbours_left_behind": 4, "other_atoms_that_moved_over_1_Å": [], "band": [[0.0, 0.0], [0.3, 0.03], [0.7, 0.15], [1.1, 0.33], [1.3, 0.34], [1.6, 0.34], [1.7, 0.38], [1.9, 0.33]], "other_bands'_tops_eV": ["0.38"], "moved_with_spin": false, "rise_in_the_cell's_pressure_from_start_to_top_GPa": -0.14, "estimated_change_at_a_relaxed_volume_eV": {"barrier": -0.01}}}, {"hop": 2, "cell": 2, "between_sites_of": "W", "barrier_eV": {"r²SCAN": 0.52, "PBEsol": 0.32, "RPBE": 0.48}, "end_over_start_eV": {"r²SCAN": -0.3, "PBEsol": -0.4, "RPBE": -0.27}, "substitution_energy_eV": {"r²SCAN": -0.76, "PBEsol": -0.54, "RPBE": -0.73}, "binding_to_the_vacancy_eV": {"r²SCAN": -1.41, "PBEsol": -1.46, "RPBE": -1.37}, "activation_over_the_host's_own_atom_eV": {"r²SCAN": 0.91, "PBEsol": 0.82, "RPBE": 0.88}, "barrier_of_the_host's_own_atom_eV": {"r²SCAN": 1.02, "PBEsol": 0.95, "RPBE": 0.97}, "vacancy's_formation_energy_with_no_guest_eV": {"r²SCAN": -0.14, "PBEsol": 0.26, "RPBE": -0.09}, "log10_of_the_hop's_rate_per_s": {"100 °C": {"r²SCAN": 5.8, "PBEsol": 8.6, "RPBE": 6.5, "spread": 2.8}, "400 °C": {"r²SCAN": 9.2, "PBEsol": 10.8, "RPBE": 9.6, "spread": 1.6}}, "in_r²SCAN": {"with_no_vacancy": {"distance_from_the_site_Å": 0.6, "neighbours": {"C": {"count": 1, "shortest_Å": 2.13, "mean_Å": 2.13}, "W": {"count": 8, "shortest_Å": 2.4, "mean_Å": 2.56}}, "charge_e": null, "moment_μB": 0.0}, "at_the_start": {"neighbours": {"C": {"count": 1, "shortest_Å": 1.93, "mean_Å": 1.93}, "W": {"count": 8, "shortest_Å": 2.47, "mean_Å": 2.66}}, "charge_e": null, "moment_μB": 0.0, "atoms_near": "C 1.92 -0.15 0.17; C -1.79 -1.26 -0.48; W 1.02 -0.81 2.10; W 1.58 0.27 -1.91; W -0.54 2.22 -1.10; W -1.09 1.44 1.87; W 1.71 2.02 0.59; W -2.71 0.53 -0.43; W -1.95 -1.31 1.56; W -1.20 -0.82 -2.47; C 0.71 -1.63 -2.27; C -0.23 -2.48 1.48; C -0.12 2.99 0.95; W -1.11 -3.23 -0.39; C -3.08 0.60 1.71; C 0.61 2.13 -2.81"}, "at_the_top": {"neighbours": {"C": {"count": 3, "shortest_Å": 1.83, "mean_Å": 1.99}, "W": {"count": 4, "shortest_Å": 2.43, "mean_Å": 2.58}}, "charge_e": null, "moment_μB": 0.0, "atoms_near": "C 1.60 0.79 0.43; C 0.29 -0.73 -1.82; C -0.59 -1.42 1.51; W 1.27 1.21 -1.68; W 0.67 0.13 2.36; C -2.47 -0.39 -0.30; W -1.43 -2.23 -0.27; W -1.62 0.11 -2.26; W -2.45 -0.38 1.77; W 1.36 2.94 0.83; W -0.91 3.11 -0.85; W -3.11 1.51 -0.23; W -1.47 2.34 2.13; W 0.86 -2.99 1.77"}, "moving_most_across_the_top": "the guest", "at_the_end": {"neighbours": {"C": {"count": 2, "shortest_Å": 1.81, "mean_Å": 1.92}, "W": {"count": 6, "shortest_Å": 2.54, "mean_Å": 2.69}}, "charge_e": null, "moment_μB": 0.0}, "jump_Å": 2.59, "neighbours_left_behind": 6, "other_atoms_that_moved_over_1_Å": [], "band": [[0.0, 0.0], [0.1, 0.02], [0.3, 0.21], [0.7, 0.48], [1.0, 0.56], [1.2, 0.54], [1.7, 0.39], [2.1, 0.11], [2.4, -0.13], [2.6, -0.27]], "other_bands'_tops_eV": ["0.62"], "moved_with_spin": false, "rise_in_the_cell's_pressure_from_start_to_top_GPa": -0.53, "estimated_change_at_a_relaxed_volume_eV": {"barrier": -0.04}}}, {"hop": 3, "cell": 3, "between_sites_of": "W", "barrier_eV": {"r²SCAN": 0.43, "PBEsol": 0.46, "RPBE": 0.44}, "end_over_start_eV": {"r²SCAN": -0.19, "PBEsol": -0.16, "RPBE": -0.16}, "substitution_energy_eV": {"r²SCAN": -0.15, "PBEsol": -0.03, "RPBE": -0.13}, "binding_to_the_vacancy_eV": {"r²SCAN": 0.03, "PBEsol": -0.11, "RPBE": 0.02}, "activation_over_the_host's_own_atom_eV": {"r²SCAN": 0.05, "PBEsol": 0.23, "RPBE": 0.05}, "barrier_of_the_host's_own_atom_eV": {"r²SCAN": 0.36, "PBEsol": 0.34, "RPBE": 0.36}, "vacancy's_formation_energy_with_no_guest_eV": {"r²SCAN": 1.84, "PBEsol": 2.07, "RPBE": 1.82}, "log10_of_the_hop's_rate_per_s": {"100 °C": {"r²SCAN": 7.1, "PBEsol": 6.7, "RPBE": 7.0, "spread": 0.4}, "400 °C": {"r²SCAN": 9.9, "PBEsol": 9.7, "RPBE": 9.9, "spread": 0.2}}, "in_r²SCAN": {"with_no_vacancy": {"distance_from_the_site_Å": 0.2, "neighbours": {"C": {"count": 2, "shortest_Å": 1.85, "mean_Å": 1.94}, "W": {"count": 6, "shortest_Å": 2.5, "mean_Å": 2.68}}, "charge_e": null, "moment_μB": 0.0}, "at_the_start": {"neighbours": {"C": {"count": 2, "shortest_Å": 1.84, "mean_Å": 1.89}, "W": {"count": 5, "shortest_Å": 2.52, "mean_Å": 2.71}}, "charge_e": null, "moment_μB": 0.0, "atoms_near": "C 0.90 -1.47 0.66; C -0.75 0.24 -1.76; W 2.30 -0.75 -0.72; W -1.96 -1.29 -1.12; W 1.49 -0.06 2.26; W 2.01 1.94 0.23; W -0.81 -2.40 1.43; W 0.28 -1.33 -2.72; W 0.71 1.57 -2.59; C 1.30 2.00 2.18; C -0.94 -3.07 -0.57; C 2.65 1.24 -1.68; W -2.04 2.00 -2.03; W 1.23 -3.23 -0.79; W -2.90 -0.81 1.89; C -3.55 -0.37 -0.04"}, "at_the_top": {"neighbours": {"W": {"count": 5, "shortest_Å": 2.45, "mean_Å": 2.66}}, "charge_e": null, "moment_μB": 0.0, "atoms_near": "C -0.10 -1.60 -1.84; W 1.19 1.99 -0.78; C -1.76 1.10 1.41; W -1.40 0.06 -2.09; W -1.65 2.05 -0.42; W 2.66 0.14 0.23; C 1.95 0.15 2.17; W 1.36 -0.26 -2.64; W -3.21 -0.26 0.54; W -0.65 2.75 2.19; W -1.28 -3.15 -1.13; W 2.10 -1.92 2.20"}, "moving_most_across_the_top": "the guest", "at_the_end": {"neighbours": {"C": {"count": 2, "shortest_Å": 1.91, "mean_Å": 1.96}, "W": {"count": 5, "shortest_Å": 2.58, "mean_Å": 2.73}}, "charge_e": null, "moment_μB": 0.0}, "jump_Å": 2.79, "neighbours_left_behind": 6, "other_atoms_that_moved_over_1_Å": [], "band": [[0.0, 0.0], [0.6, 0.24], [1.1, 0.31], [1.6, 0.27], [2.0, 0.4], [2.2, 0.29], [2.6, -0.07], [2.8, -0.18], [2.8, -0.16]], "band's_warnings": ["neb_end_point"], "other_bands'_tops_eV": ["0.40"], "moved_with_spin": false, "rise_in_the_cell's_pressure_from_start_to_top_GPa": 0.16, "estimated_change_at_a_relaxed_volume_eV": {"barrier": 0.01}}}, {"hop": 4, "cell": 3, "between_sites_of": "W", "barrier_eV": {"r²SCAN": 0.07, "PBEsol": 0.06, "RPBE": 0.07}, "end_over_start_eV": {"r²SCAN": -0.38, "PBEsol": -0.34, "RPBE": -0.36}, "substitution_energy_eV": {"r²SCAN": 0.5, "PBEsol": 0.65, "RPBE": 0.45}, "binding_to_the_vacancy_eV": {"r²SCAN": 0.37, "PBEsol": 0.32, "RPBE": 0.28}, "activation_over_the_host's_own_atom_eV": {"r²SCAN": -0.96, "PBEsol": -0.86, "RPBE": -0.86}, "barrier_of_the_host's_own_atom_eV": {"r²SCAN": 0.66, "PBEsol": 0.6, "RPBE": 0.65}, "vacancy's_formation_energy_with_no_guest_eV": {"r²SCAN": 0.94, "PBEsol": 1.28, "RPBE": 0.91}, "log10_of_the_hop's_rate_per_s": {"100 °C": {"r²SCAN": 12.0, "PBEsol": 12.0, "RPBE": 12.0, "spread": 0.0}, "400 °C": {"r²SCAN": 12.7, "PBEsol": 12.7, "RPBE": 12.6, "spread": 0.1}}, "in_r²SCAN": {"with_no_vacancy": {"distance_from_the_site_Å": 0.5, "neighbours": {"C": {"count": 2, "shortest_Å": 1.95, "mean_Å": 1.96}, "W": {"count": 8, "shortest_Å": 2.54, "mean_Å": 2.74}}, "charge_e": null, "moment_μB": 0.0}, "at_the_start": {"neighbours": {"C": {"count": 3, "shortest_Å": 1.83, "mean_Å": 1.97}, "W": {"count": 6, "shortest_Å": 2.61, "mean_Å": 2.73}}, "charge_e": null, "moment_μB": 0.0, "atoms_near": "C -1.17 -0.95 1.03; C 0.21 1.55 -1.25; C 1.97 -0.63 -0.05; W -0.18 2.55 0.53; W -1.05 -2.37 -0.52; W 1.84 -0.03 1.92; W -0.80 0.37 2.58; W 2.26 1.45 -0.50; W 1.50 -2.60 0.30; W 0.68 0.63 -3.06; W -0.05 -2.29 2.33; C -2.98 0.75 -1.63; W -2.14 -0.82 -2.68; W 2.65 -1.36 -1.91; W -1.56 2.12 -2.38"}, "at_the_top": {"neighbours": {"C": {"count": 2, "shortest_Å": 1.81, "mean_Å": 1.86}, "W": {"count": 5, "shortest_Å": 2.51, "mean_Å": 2.78}}, "charge_e": null, "moment_μB": 0.0, "atoms_near": "C -0.77 -1.13 1.18; C 0.61 1.43 -1.12; W 0.22 2.41 0.68; C 2.39 -0.82 0.10; W -0.64 -2.54 -0.37; W -0.42 0.22 2.71; W 2.64 1.26 -0.34; W 2.22 -0.20 2.05; C -2.60 0.59 -1.47; W 1.06 0.46 -2.91; W -1.71 -0.97 -2.49; W -1.19 1.96 -2.24; W 1.92 -2.78 0.46; W 0.35 -2.44 2.47; C -0.53 2.34 2.63"}, "moving_most_across_the_top": "the guest", "at_the_end": {"neighbours": {"C": {"count": 2, "shortest_Å": 1.78, "mean_Å": 1.85}, "W": {"count": 6, "shortest_Å": 2.63, "mean_Å": 2.79}}, "charge_e": null, "moment_μB": 0.0}, "jump_Å": 1.92, "neighbours_left_behind": 5, "other_atoms_that_moved_over_1_Å": [], "band": [[0.0, 0.0], [0.2, 0.04], [0.5, 0.06], [0.9, -0.04], [1.3, -0.25], [1.6, -0.38], [1.9, -0.44]], "moved_with_spin": false, "rise_in_the_cell's_pressure_from_start_to_top_GPa": 0.0, "estimated_change_at_a_relaxed_volume_eV": {"barrier": 0.0}}}], "run_times": ["r²SCAN relaxations and elastic bands in our DFT code, for a hop into a vacancy, 4 runs (107 atoms): 27 to 54 s each on one H200.", "searches for lower electronic states, and single points in r²SCAN, PBEsol and RPBE, in our DFT code, 7 runs (107 to 108 atoms): 27 to 97 s each on one H200.", "a search for paths on the learned potential PET-MAD-S 1.6, 4 runs (107 atoms): 384 to 726 s each on 4 vCPUs (AMD EPYC, Intel Xeon).", "r²SCAN relaxations and elastic bands in our DFT code, for a hop into a vacancy, 4 runs (107 atoms): 23 to 42 s each on one H100.", "searches for lower electronic states, and single points in r²SCAN, PBEsol and RPBE, in our DFT code, 8 runs (107 to 108 atoms): 30 to 85 s each on one H100.", "r²SCAN relaxations in our DFT code, of a guest on the host's site, 4 runs (108 atoms): 148 to 203 s each on 8 vCPUs (AMD EPYC 9755).", "r²SCAN relaxation of an element's crystal in our DFT code, 2 runs (1 to 2 atoms): 7 to 9 s each on 8 vCPUs (AMD EPYC).", "PBEsol relaxation of an element's crystal in our DFT code, 2 runs (1 to 2 atoms): 6 to 7 s each on 8 vCPUs (AMD EPYC).", "RPBE relaxation of an element's crystal in our DFT code, 2 runs (1 to 2 atoms): 6 to 8 s each on 8 vCPUs (AMD EPYC)."]}